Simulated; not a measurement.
{"formula": "CaIn5S8", "space_group": "F-43m", "property": "optical response and colour of a metal", "method": {"name": "r²SCAN+rVV10", "program": "dft", "known_error": "In our tests on 21 metals, its reflectance near 633 nm missed the measured one by 4 percentage points in the median, but by 19 to 28 in copper, TiN and AuAl₂, and in an earlier test by 38 in VN."}, "notes": ["The spectrum is that of independent particles, without local fields or spin–orbit coupling. The free electrons' damping isn't calculated, but taken as 0.1 eV. The transitions between bands are smeared by 0.1 eV, and their lifetimes, which would smooth peaks and dips, are left out.", "A reflectance is a flat surface's at normal incidence, and the colour is that of its mirror reflection in daylight. They and ε are means over polarisations. The film is free-standing and has that mean ε, and the sunlight is AM1.5G. The sphere is far smaller than the wavelength, and a value for a range is a mean over photon energy.", "The lowest plasmon is taken as the first energy at which ε₁ rises through zero with an ε₂ under 2, or under 5 if that zero is sharp. The strongest peak of energy loss can lie far higher."], "structure": {"cell": {"a": 11.074}, "sites": [["Ca", "4a", 0, 0, 0], ["In", "4c", 0.25, 0.25, 0.25], ["In", "16e", 0.6266, 0.6266, 0.6266], ["S", "16e", 0.3848, 0.3848, 0.3848], ["S", "16e", 0.8625, 0.8625, 0.8625]], "relaxed_in": "r²SCAN+rVV10", "starting_structure": "a calculated one from the Alexandria database"}, "values": {"unscreened_plasma_energy_of_free_electrons_eV": 2.53, "lowest_plasmon_eV": 1.1, "interband_onset_eV": 0.4, "width_of_clear_window_above_plasmon_eV": 1.52, "reflectance_percent": {"450 nm": 22, "550 nm": 18, "633 nm": 15, "650 nm": 15}, "permittivity_at_633_nm": {"ε1": 5.2, "ε2": 0.11}, "interband_ε2": {"0.5 eV": 1.7, "0.75 eV": 4.2, "1 eV": 0.63, "1.25 eV": 0.09, "1.5 eV": 0.13, "2 eV": 0.02, "3 eV": 2.1, "5 eV": 6.2}, "colour_CIELAB": {"L*": 50, "a*": -2, "b*": -8, "C*": 8}, "sunlight_absorbed_by_an_opaque_piece_percent": 77, "daylight_through_a_10_nm_film_percent": 91, "absorption_of_a_small_sphere_in_water_um2_per_um3": {"400 to 700 nm": 1.7, "700 to 1350 nm": 6.3}, "mean_interband_ε2_from_800_to_2500_nm": 1.4}, "ground_state": {"method": "r²SCAN+rVV10", "program": "dft", "energy_above_hull_meV_per_atom": 73, "magnetic_order": "none"}, "notes_on_the_results": {"notes": ["With the transitions between bands, the lowest plasmon lies at 1.10 eV, where the mean ε₁ rises through zero and ε₂, with the free electrons' part, is 0.74.", "Up to 8 eV, the mean ε₂ of the transitions between bands has local peaks of 5.3 at 0.7 eV and 10 at 5.4 eV. It first reaches 1 at 0.40 eV. It stays under 1 from the plasmon up to 2.62 eV, which is a clear window of 1.52 eV.", "Between 0.5 and 5 eV, a small sphere of it in water absorbs with its most prominent peak at 0.91 eV, where its cross-section for each volume is 56 μm² per μm³ and ε is −3.2 + 1.7i. The sphere's plasmon needs ε₁ near −3.5 and a small ε₂.", "The remaining notes are on the crystal's structure and ground state.", "The ground state's Fermi level lies about 1.6 eV above a gap of about 0.9 eV, with 1 electron between them for every 14 atoms."]}, "run_times": {"this_property": ["r²SCAN+rVV10 single point with independent-particle optics (14 atoms, 6×6×6 k-mesh, 165 bands, k·p interpolation between the k-points): 88 s on 4 vCPUs (AMD EPYC)."]}}